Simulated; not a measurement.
{"formula": "BaCa2Si3O9", "space_group": "P-1", "property": "point defect", "of": {"defect": "La on Ca's site", "site": ["Ca", "2i", 0.2749, 0.2208, 0.4891]}, "method": {"name": "r²SCAN supercell at one k-point, searched from several starting structures in PBEsol, corrected for its size, and set against HSE06's band edges", "program": "VASP 6.6.1, with our DFT code for the band edges and the permittivity, and pydefect 0.10.1 for the correction"}, "notes": ["Charges from +1 to −1 were calculated, in a supercell of 90 atoms whose images lie 10.5 Å apart. There, at one mean-value k-point, away from Γ, VASP relaxed twelve defect structures with PBEsol, and then, with r²SCAN, the best at each charge that the defect held. A relaxation stops, often at its first step in the second functional, once it is predicted to gain under 4 meV more in the first or 8 meV in the second, and that gain is counted. One that runs out of steps may have up to 50 meV left. The size correction (after Kumagai and Oba) uses a static permittivity of 8.8 to 12.1 by axis. Of two sites it is on the one that is lowest at a charge of +1, by 0.26 eV in PBEsol. Its other charges were started only there, and on another site its levels may differ.", "Where La has a partly filled d or f shell, its levels are less sure, since r²SCAN misplaces such a shell.", "The remaining notes are on the crystal's structure and ground state.", "The gap in r²SCAN is typically 20 to 30% too narrow, by our tests."], "caution": "Some of these results are doubtful; see the notes after them.", "structure": {"cell": {"a": 6.693, "b": 6.759, "c": 9.622, "alpha": 88.28, "beta": 69.79, "gamma": 77.73}, "sites": [["Ba", "2i", 0.1691, 0.4515, 0.1514], ["Ca", "2i", 0.2261, 0.9379, 0.8277], ["Ca", "2i", 0.2749, 0.2208, 0.4891], ["Si", "2i", 0.2306, 0.7351, 0.4809], ["Si", "2i", 0.2917, 0.9413, 0.1951], ["Si", "2i", 0.3766, 0.4036, 0.7764], ["O", "2i", 0.0385, 0.6407, 0.5866], ["O", "2i", 0.138, 0.8618, 0.3548], ["O", "2i", 0.1534, 0.0087, 0.0892], ["O", "2i", 0.2275, 0.601, 0.8755], ["O", "2i", 0.2337, 0.2669, 0.7366], ["O", "2i", 0.337, 0.8729, 0.5557], ["O", "2i", 0.4001, 0.1134, 0.2328], ["O", "2i", 0.4252, 0.5454, 0.3722], ["O", "2i", 0.4826, 0.7298, 0.1242]], "relaxed_in": "r²SCAN", "starting_structure": "a measured one from the Crystallography Open Database"}, "values": {"host_band_gap_eV": 6.51, "stable_charges": [1, 0], "further_charges_may_be_stable": true, "transition_levels": [{"charges": "+1/0", "above_valence_band_eV": null, "below_conduction_band_eV": null}], "formation_energy_with_fermi_level_at_valence_band_top_eV": {"+1": -4.01, "0": null, "-1": 7.59}, "formation_energy_with_fermi_level_in_mid_gap_eV": -0.76, "growth_for_these_energies": {"favours_the_defect": "most", "chemical_potentials_from_elements_at_0_K_eV": {"La": -2.91, "Ca": -2.38}, "in_equilibrium_with": ["elemental Si", "solid BaSiO₃ from the Materials Project", "solid Ba₂La₂Si₄O₁₃ (structure by analogy)", "solid CaLa₄Si₃O₁₃ from the Materials Project"]}, "unpaired_electrons": {"+1": 0, "0": 1}}, "ground_state": {"method": "r²SCAN", "program": "our DFT code", "energy_above_hull_meV_per_atom": 0, "magnetic_order": "none"}, "notes_on_the_results": {"notes": ["Aligned by the mean electrostatic potential, HSE06's valence-band top lies 0.81 eV below r²SCAN's, and its conduction-band bottom 0.24 eV above r²SCAN's, whose gap is 5.47 eV with the supercell's settings. Unless it is said below, a deep level stays put while those edges move, so its depth changes by that edge's shift.", "It isn't known whether the defect can turn negative.", "At a charge of +1, it has 8 O at 2.39 to 2.73 Å, where Ca had 7 O at 2.32 to 2.82 Å. At a charge of 0 the defect has the localised electron. 99% of its orbital is on one La. The La's 10 bonds to O, of 2.39 to 3.38 Å, change by between −0.03 and +0.19 Å.", "At a charge of −1 it or the atoms near it can rearrange, but the best such structure that was found misses being stable by 0.12 eV where it comes nearest: it has 8 O at 2.47 to 2.79 Å and 1 Si at 2.82 Å, where Ca had 8 O at 2.32 to 2.94 Å, and lies 0.3 Å off the site.", "The following capture's numbers are only for information, and aren't settled, since the energy of one of its two charges isn't. At a charge of 0 the defect can capture a hole from the valence-band top, which frees 4.97 eV. The atoms then move, by 2.6 amu^½ Å in mass-weighted distance, and give 1.23 eV to phonons, so the emission peaks at 3.74 eV. Of that relaxation, 0.45 eV is the correction for the cell's size, mostly for the ions' polarisation beyond it. The motion and its forces are only those within the cell. By the forces that set off that motion, the phonons' mean energy is 63 meV, and so the Huang–Rhys factor is 20. That makes the band 0.65 eV wide at half its height in the cold, and 0.72 eV at 300 K. The two states' parabolas cross 2.8 eV up, which is the classical barrier to capture without light. Any error in HSE06's gap passes into these energies.", "At a charge of 0 the electron settles on La, whose empty 4f levels r²SCAN puts too low, so that charge's energy and levels aren't settled.", "These numbers aren't settled, and are only for information. With the Fermi level at the valence-band top, the formation energy came out at 0.96 eV at a charge of 0. A localised carrier's energy is from an orbital of the distorted cell without it, and moves with its band edge from r²SCAN to HSE06. Counted from the valence-band top, the runs put the level (+1/0) at 4.97 eV.", "O₂ is taken as no richer than at 1000 K and 1 bar, and all else is at 0 K. With the Fermi level less than 4.01 eV above the valence-band top its energy is below zero, so it would form until it had pushed the Fermi level back.", "Only the nearest neighbours are listed, so longer bonds may be left out. HSE06 often makes so wide a gap too narrow, by a few tenths of an eV or, in the widest, by over 2 eV, so levels may lie further from one edge or both than is given, and one just inside the true gap may be missed. The edges' error also passes into the formation energies of charged states, and of those with a shallow or localised carrier."], "on_the_method": {"known_error": "Twenty donors' levels were 0.15 eV from measured ones on average, but the seven deeper than 0.1 eV were 0.4 off and the worst 1.4; formation energies were 0.5 eV off for Schottky and Frenkel pairs, nearly all in halides, and a like calculation of neutral oxygen vacancies was 0.8 eV off."}}, "run_times": {"this_property": ["Our DFT code, r²SCAN single point (30 atoms, 24 k-points): 13 s on 4 vCPUs (AMD EPYC).", "Our DFT code, HSE06 single point with band energies (30 atoms, 18 k-points, bands at 3 k-points): 3.0 min on 16 vCPUs (AMD EPYC).", "Our DFT code, r²SCAN single point with band energies (30 atoms, 60 k-points, bands at 4 k-points): 13 s on 16 vCPUs (AMD EPYC).", "Our DFT code, r²SCAN DFPT Γ-point phonons, permittivity and Born charges with their ground state (30 atoms, 24 k-points, further k-points of its own for the field's response): 80 s on 16 vCPUs (AMD EPYC).", "pydefect, finite-size charge corrections, 17 runs: 2 to 3 s each on 4 vCPUs (AMD EPYC), summing to 37 s.", "Its runs, timed or not, include those on the perfect crystal, and any on an element, but not those behind its hull of competing phases."]}}